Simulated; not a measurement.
{"formula": "Sr2Ga2Si", "space_group": "C2/m", "property": "electric field gradients and quadrupole couplings", "method": {"name": "r²SCAN", "program": "dft", "known_error": "In our tests on 74 crystals, 83 quadrupole couplings of various elements lay typically 10% from the measured ones, and within 25% four times in five, though small ones can be far off."}, "notes": ["The gradients are for atoms at rest. Vzz is the tensor's principal value of largest size. A coupling is the size of eQVzz/h, for the isotope's tabulated quadrupole moment Q (Stone, IAEA, INDC(NDS)-0833, 2021). A site's number counts its element's sites in the structure's order."], "caution": "Some of these results are doubtful; see the notes after them.", "values": {"sites": {"Sr1": {"Vzz_1e21_V_per_m2": -3.18, "asymmetry": 0.47, "isotope": "87Sr", "quadrupole_coupling_size_MHz": 23.4, "highest_NQR_line_MHz": 3.84}, "Sr2": {"Vzz_1e21_V_per_m2": 2.17, "asymmetry": 0.59, "isotope": "87Sr", "quadrupole_coupling_size_MHz": 16.0, "highest_NQR_line_MHz": 2.59}, "Ga1": {"Vzz_1e21_V_per_m2": -3.18, "asymmetry": 0.61, "Vzz_axis": "towards a neighbouring Ga", "isotope": "69Ga", "quadrupole_coupling_size_MHz": 13.1, "highest_NQR_line_MHz": 6.96}, "Ga2": {"Vzz_1e21_V_per_m2": -4.39, "asymmetry": 0.33, "Vzz_axis": "at 28° to its shortest bond (to Si)", "isotope": "69Ga", "quadrupole_coupling_size_MHz": 18.2, "highest_NQR_line_MHz": 9.24}, "Si": {"Vzz_1e21_V_per_m2": -1.92, "asymmetry": 0.05}}}, "structure": {"cell": {"a": 12.054, "b": 4.187, "c": 11.382, "beta": 112.38}, "sites": [["Sr", "4i", 0.1032, 0, 0.3985], ["Sr", "4i", 0.2895, 0, 0.8578], ["Ga", "4i", 0.029, 0, 0.9093], ["Ga", "4i", 0.38, 0, 0.3773], ["Si", "4i", 0.4336, 0, 0.1842]], "relaxed_in": "r²SCAN", "starting_structure": "a calculated one from the Alexandria database"}, "ground_state": {"method": "r²SCAN", "program": "dft", "energy_above_hull_meV_per_atom": 58, "magnetic_order": "none"}, "notes_on_the_results": {"notes": ["By Löwdin's projections, Ga1's p orbital along the axis of Vzz holds 0.77 electrons, and the two across it 0.78 each on average; Ga2's p orbital along the axis of Vzz holds 0.80 electrons, and the two across it 0.73 each on average. These counts move charge from anions to cations, so they compare only between sites with like neighbours, and to about 0.03 electron. In our tests an imbalance of under 0.2 electron followed the gradient poorly.", "At Sr1, Sr2 and Si, a coarser mesh of k-points may change the gradient by up to a quarter, or by 0.04 × 10²¹ V/m² where it is small."]}, "run_times": {"this_property": ["r²SCAN single point with electric field gradients, 2 runs (10 atoms): 20 s (675 k-points) and 39 s (1,600 k-points) on 16 vCPUs (Intel Xeon).", "r²SCAN single point (10 atoms, 384 k-points): 11 s on 16 vCPUs (AMD EPYC).", "Together these used 19 vCPU-minutes."]}}